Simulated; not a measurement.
{"formula": "SnV4S8", "space_group": "F-43m", "property": "infrared spectrum", "method": {"name": "r²SCAN+U (U = 1 eV on V), from the harmonic vibrations at Γ and the Born charges, with those charges from Berry phases, and with the electronic permittivity in PBEsol+U (U = 2.4 eV on V)", "program": "dft", "known_error": "In our tests of r²SCAN on 200 measured infrared and Raman lines of 41 crystals, half of the frequencies were within 1.6% and nine in ten within 7%, soft ones worst, but no intensity was compared with a measurement; none of those tests was on a magnet or was in r²SCAN+U."}, "notes": ["By symmetry, the optical modes are 18A + 18B, seen in both Raman and infrared spectra.", "Only a few kinds of bond are examined in naming a mode's motion, so it may also stretch others.", "The lines are at their harmonic, transverse frequencies. Stability away from Γ wasn't calculated. Intensities are areas, averaged over directions and for a mole of the formula as it's written. A relative one has the largest as 100. Brackets give the direction of the field that is absorbed. Only the main shares of the kinetic energy are given.", "The values leave out spin–orbit coupling.", "The remaining notes are on the crystal's structure and ground state.", "r²SCAN can choose the wrong magnetic order, or give one to a crystal that really has none."], "caution": "The crystal's structure or ground state is in some doubt; see the notes after the results.", "structure": {"cell": {"a": 9.986}, "sites": [["Sn", "4a", 0, 0, 0], ["V", "16e", 0.3924, 0.3924, 0.3924], ["S", "16e", 0.1396, 0.1396, 0.1396], ["S", "16e", 0.6236, 0.6236, 0.6236]], "relaxed_in": "r²SCAN", "starting_structure": "a calculated one, made by putting other elements into a structure from the Materials Project or the Crystallography Open Database and relaxing it with the learned potential PET-OMat"}, "values": {"infrared_active_lines": 36, "strongest_line_cm-1": 271, "its_intensity_km_per_mol": 426, "total_intensity_km_per_mol": 2758, "highest_polar_longitudinal_frequency_cm-1": 407, "lines": [{"frequency_cm-1": 107, "symmetry": "A (∥ b)", "relative_intensity": 0, "raman_active": true, "kinetic_energy": "Sn 52%, V 24%, S 24%"}, {"frequency_cm-1": 110, "symmetry": "B (⊥ b)", "relative_intensity": 0, "raman_active": true, "kinetic_energy": "Sn 48%, V 28%, S 25%"}, {"frequency_cm-1": 111, "symmetry": "B (⊥ b)", "relative_intensity": 0, "raman_active": true, "kinetic_energy": "Sn 48%, S 28%, V 24%"}, {"frequency_cm-1": 115, "symmetry": "B (⊥ b)", "relative_intensity": 0, "raman_active": true, "kinetic_energy": "V 52%, S 40%"}, {"frequency_cm-1": 123, "symmetry": "B (⊥ b)", "relative_intensity": 3, "raman_active": true, "kinetic_energy": "V 56%, S 41%"}, {"frequency_cm-1": 129, "symmetry": "A (∥ b)", "relative_intensity": 0, "raman_active": true, "kinetic_energy": "V 55%, S 45%"}, {"frequency_cm-1": 155, "symmetry": "A (∥ b)", "relative_intensity": 2, "raman_active": true, "kinetic_energy": "V 70%, S 28%"}, {"frequency_cm-1": 169, "symmetry": "A (∥ b)", "relative_intensity": 0, "raman_active": true, "kinetic_energy": "V 51%, S 43%"}, {"frequency_cm-1": 177, "symmetry": "B (⊥ b)", "relative_intensity": 4, "raman_active": true, "kinetic_energy": "V 48%, S 47%"}, {"frequency_cm-1": 182, "symmetry": "A (∥ b)", "relative_intensity": 1, "raman_active": true, "kinetic_energy": "V 75%, S 25%"}, {"frequency_cm-1": 190, "symmetry": "B (⊥ b)", "relative_intensity": 1, "raman_active": true, "kinetic_energy": "S 50%, V 45%"}, {"frequency_cm-1": 207, "symmetry": "B (⊥ b)", "relative_intensity": 3, "raman_active": true, "kinetic_energy": "S 99%"}, {"frequency_cm-1": 210, "symmetry": "A (∥ b)", "relative_intensity": 0, "raman_active": true, "kinetic_energy": "S 91%"}, {"frequency_cm-1": 212, "symmetry": "B (⊥ b)", "relative_intensity": 3, "raman_active": true, "kinetic_energy": "S 99%"}, {"frequency_cm-1": 223, "symmetry": "A (∥ b)", "relative_intensity": 3, "raman_active": true, "kinetic_energy": "S 53%, V 47%"}, {"frequency_cm-1": 232, "symmetry": "A (∥ b)", "relative_intensity": 1, "raman_active": true, "kinetic_energy": "S 93%"}, {"frequency_cm-1": 233, "symmetry": "A (∥ b)", "relative_intensity": 0, "raman_active": true, "kinetic_energy": "S 84%, V 16%"}, {"frequency_cm-1": 254, "symmetry": "B (⊥ b)", "relative_intensity": 55, "raman_active": true, "kinetic_energy": "S 71%, V 25%", "motion": "stretches V–S"}, {"frequency_cm-1": 271, "symmetry": "A (∥ b)", "relative_intensity": 100, "raman_active": true, "kinetic_energy": "S 55%, V 43%", "motion": "stretches V–S"}, {"frequency_cm-1": 272, "symmetry": "B (⊥ b)", "relative_intensity": 39, "raman_active": true, "kinetic_energy": "S 59%, V 40%", "motion": "stretches V–S"}, {"frequency_cm-1": 276, "symmetry": "A (∥ b)", "relative_intensity": 6, "raman_active": true, "kinetic_energy": "S 86%"}, {"frequency_cm-1": 280, "symmetry": "B (⊥ b)", "relative_intensity": 75, "raman_active": true, "kinetic_energy": "S 71%, V 24%", "motion": "stretches V–S"}, {"frequency_cm-1": 280, "symmetry": "A (∥ b)", "relative_intensity": 8, "raman_active": true, "kinetic_energy": "S 71%, V 29%", "motion": "stretches V–S"}, {"frequency_cm-1": 288, "symmetry": "B (⊥ b)", "relative_intensity": 17, "raman_active": true, "kinetic_energy": "S 65%, V 33%", "motion": "stretches V–S"}, {"frequency_cm-1": 293, "symmetry": "A (∥ b)", "relative_intensity": 0, "raman_active": true, "kinetic_energy": "S 67%, V 33%", "motion": "stretches V–S"}, {"frequency_cm-1": 301, "symmetry": "B (⊥ b)", "relative_intensity": 41, "raman_active": true, "kinetic_energy": "S 58%, V 41%", "motion": "stretches V–S"}, {"frequency_cm-1": 304, "symmetry": "A (∥ b)", "relative_intensity": 1, "raman_active": true, "kinetic_energy": "S 70%, V 30%", "motion": "stretches V–S"}, {"frequency_cm-1": 316, "symmetry": "B (⊥ b)", "relative_intensity": 72, "raman_active": true, "kinetic_energy": "S 71%, V 28%", "motion": "stretches V–S"}, {"frequency_cm-1": 342, "symmetry": "A (∥ b)", "relative_intensity": 37, "raman_active": true, "kinetic_energy": "S 84%, Sn 16%", "motion": "stretches Sn–S"}, {"frequency_cm-1": 342, "symmetry": "B (⊥ b)", "relative_intensity": 29, "raman_active": true, "kinetic_energy": "S 84%", "motion": "stretches Sn–S"}, {"frequency_cm-1": 348, "symmetry": "B (⊥ b)", "relative_intensity": 49, "raman_active": true, "kinetic_energy": "S 84%, Sn 15%", "motion": "stretches Sn–S"}, {"frequency_cm-1": 362, "symmetry": "A (∥ b)", "relative_intensity": 0, "raman_active": true, "kinetic_energy": "S 91%", "motion": "stretches V–S and Sn–S"}, {"frequency_cm-1": 373, "symmetry": "A (∥ b)", "relative_intensity": 0, "raman_active": true, "kinetic_energy": "S 88%"}, {"frequency_cm-1": 394, "symmetry": "B (⊥ b)", "relative_intensity": 13, "raman_active": true, "kinetic_energy": "S 60%, V 40%", "motion": "stretches V–S"}, {"frequency_cm-1": 397, "symmetry": "B (⊥ b)", "relative_intensity": 31, "raman_active": true, "kinetic_energy": "S 59%, V 41%", "motion": "stretches V–S"}, {"frequency_cm-1": 402, "symmetry": "A (∥ b)", "relative_intensity": 48, "raman_active": true, "kinetic_energy": "S 58%, V 42%", "motion": "stretches V–S"}]}, "ground_state": {"method": "r²SCAN", "program": "dft", "energy_above_hull_meV_per_atom": 12, "magnetic_order": "antiferromagnetic"}, "notes_on_the_results": {"notes": ["In r²SCAN the gap is under 0.3 eV, so the crystal was relaxed again in r²SCAN+U, with a U of 1 eV on V. These results are for that crystal, and the structure that is given is the one from which it began. The new cell is 3.1% larger, with the space group C2, and its gap on the k-mesh is 0.70 eV. Any axes, sites and symmetries in these results are that group's. HSE06 gave no electronic permittivity. The response to a field didn't converge with the k-points of our usual mesh, and no finer one was run. So PBEsol stood in for HSE06, with a U of 2.4 eV on V. In our tests PBEsol+U's value was 8 to 34% above HSE06's in seven magnets, and 81% in one with a narrow gap, so it doesn't compare well with another crystal's in HSE06.", "The Born charges, as means over directions and each element's atoms, are 3.24 for Sn, 1.82 for V and −1.32 for S. A line's dipole needn't follow from the mean Born charges, since their principal values run from 0.57 to 3.35 for V and from −2.18 to −0.29 for S. A flat surface's strongest phonon polariton, at which the permittivity is −1, lies at 351 cm⁻¹, and most of its motion is that of lines of higher frequency than the one at 271 cm⁻¹.", "In r²SCAN+U the crystal relaxed again into space group F222. So the given structure's own values may differ.", "The remaining notes are on the crystal's structure and ground state.", "In its magnetic order, a distortion strains the crystal by up to 1.1% and shifts atoms by up to 0.04 Å, which is averaged out in the structure that is given.", "Calculated moments can open a gap as narrow as this crystal's in one that is really a metal, as r²SCAN's do in TaSe₂, though a real gap may also be wider."]}, "run_times": {"this_property": ["r²SCAN+U single point, 3 runs (26 atoms, 36 k-points, spin-polarised): 30 to 45 s each on 4 vCPUs (Intel Xeon), summing to 1.9 min.", "r²SCAN+U single point, 4 runs (26 atoms, spin-polarised): from 8 s (24 k-points) to 84 s (128 k-points) on 16 vCPUs, summing to 2.4 min.", "r²SCAN+U search for the lowest filling of the orbitals, 2 runs (26 atoms, 4 k-points, spin-polarised, light settings): 87 s to 7.7 min each on 4 vCPUs (Intel Xeon).", "r²SCAN+U relaxation, 4 runs (26 atoms, spin-polarised): from 34 s (36 k-points, 7 steps) to 1.7 min (32 k-points, 6 steps) on 16 vCPUs, summing to 4.2 min.", "r²SCAN+U single point with band energies, 3 runs (26 atoms, 72 k-points, spin-polarised): from 22 s (bands at 16 k-points) to 2.3 min (bands at 88 k-points) on 16 vCPUs, summing to 3.8 min.", "r²SCAN+U finite-difference Γ-point phonons with their ground state (26 atoms, 72 k-points, spin-polarised): 2.2 h on 16 vCPUs (Intel Xeon).", "r²SCAN+U single point with Berry-phase polarisation, 40 runs (26 atoms, 144 k-points, spin-polarised): 43 s to 7.0 min each on 16 vCPUs, summing to 1.8 h.", "HSE06 single point (26 atoms, 18 k-points, spin-polarised): 15 min on 16 vCPUs (AMD EPYC).", "HSE06 DFPT permittivity and Born charges with their ground state (26 atoms, 18 k-points, spin-polarised): 4.2 h on 32 vCPUs (Intel Xeon).", "PBEsol+U single point, 7 runs (26 atoms, 24 k-points, spin-polarised): 34 to 61 s each on 4 vCPUs (Intel Xeon), summing to 4.6 min.", "PBEsol+U single point (26 atoms, 72 k-points, spin-polarised): 13 s on 16 vCPUs (AMD EPYC).", "PBEsol+U search for the lowest filling of the orbitals (26 atoms, 4 k-points, spin-polarised, light settings): 91 s on 4 vCPUs (Intel Xeon).", "PBEsol+U single point with band energies, 2 runs (26 atoms, 72 k-points, spin-polarised): 19 s (bands at 24 k-points) and 2.2 min (bands at 88 k-points) on 16 vCPUs (AMD EPYC).", "PBEsol+U DFPT permittivity and Born charges with their ground state (26 atoms, 72 k-points, further k-points of its own for the field's response, spin-polarised): 4.8 min on 16 vCPUs (AMD EPYC).", "Together these used 209 vCPU-hours."]}}